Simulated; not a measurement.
{"formula": "Li3P7", "space_group": "P2_12_12_1", "property": "point defect", "of": {"defect": "P vacancy", "site": ["P", "4a", 0.0339, 0.9436, 0.566]}, "method": {"name": "r²SCAN supercell at one k-point, searched from several starting structures in PBEsol, corrected for its size, and set against HSE06's band edges", "program": "VASP 6.6.1, with our DFT code for the band edges and the permittivity, and pydefect 0.10.1 for the correction"}, "notes": ["The remaining notes are on the crystal's structure and ground state.", "The gap in r²SCAN is typically 20 to 30% too narrow, by our tests."], "caution": "Some of these results are doubtful; see the notes after them.", "values": {"host_band_gap_eV": 2.54, "stable_charges": [1, -1, -2, -3], "further_charges_may_be_stable": true, "transition_levels": [{"charges": "+1/-1", "above_valence_band_eV": 1.27, "below_conduction_band_eV": 1.27}, {"charges": "-1/-2", "above_valence_band_eV": 1.69, "below_conduction_band_eV": 0.85}, {"charges": "-2/-3", "above_valence_band_eV": 2.2, "below_conduction_band_eV": 0.34}], "formation_energy_with_fermi_level_at_valence_band_top_eV": {"+3": 1.1, "+2": 1.24, "+1": 0.79, "0": 2.07, "-1": 3.32, "-2": 5.01, "-3": 7.21}, "formation_energy_with_fermi_level_in_mid_gap_eV": 2.05, "growth_for_these_energies": {"favours_the_defect": "most", "chemical_potentials_from_elements_at_0_K_eV": {"P": -0.08}, "in_equilibrium_with": ["solid LiP₂ (structure by analogy)", "solid Li₃P₁₁ from OQMD"]}, "unpaired_electrons": {"+1": 0, "-1": 0, "-2": 1, "-3": 0}, "capture_of_a_carrier": {"charge_before": 0, "captures": "hole", "zero_phonon_line_eV": 1.28, "relaxation_energy_eV": 0.33, "mean_phonon_energy_meV": 43, "huang_rhys_factor": 7.8, "classical_barrier_to_nonradiative_capture_eV": 0.67, "emission_peak_if_radiative_eV": 0.94, "emission_width_at_300_K_eV": 0.34}}, "structure": {"cell": {"a": 7.625, "b": 9.831, "c": 10.536}, "sites": [["Li", "4a", 0.0703, 0.0255, 0.0147], ["Li", "4a", 0.0977, 0.801, 0.8093], ["Li", "4a", 0.1508, 0.6929, 0.3161], ["P", "4a", 0.0334, 0.9298, 0.2343], ["P", "4a", 0.0339, 0.9436, 0.566], ["P", "4a", 0.0945, 0.6334, 0.0048], ["P", "4a", 0.1265, 0.2816, 0.0046], ["P", "4a", 0.1366, 0.0483, 0.3882], ["P", "4a", 0.1841, 0.4287, 0.6178], ["P", "4a", 0.218, 0.3747, 0.1805]], "relaxed_in": "r²SCAN", "starting_structure": "a calculated one from the Materials Project"}, "ground_state": {"method": "r²SCAN", "program": "our DFT code", "energy_above_hull_meV_per_atom": 3, "magnetic_order": "none"}, "notes_on_the_results": {"notes": ["Charges from +3 to −3 were calculated, in a supercell of 80 atoms whose images lie 12.4 Å apart. There, at one mean-value k-point, away from Γ, VASP relaxed 20 defect structures with PBEsol, and then, with r²SCAN, the best at each charge that the defect held. A relaxation stops, often at its first step in the second functional, once it is predicted to gain under 4 meV more in the first or 8 meV in the second, and that gain is counted. One that runs out of steps may have up to 50 meV left. The size correction (after Kumagai and Oba) uses a static permittivity of 9.1 to 10.4 by axis. Of three sites it is on the one that is lowest at a charge of +1, by 0.11 and 0.33 eV in PBEsol. Its other charges were started only there, and on another site its levels may differ. Of the seven sites that P has, only three were calculated.", "Aligned by the mean electrostatic potential, HSE06's valence-band top lies 0.27 eV below r²SCAN's, and its conduction-band bottom 0.18 eV above r²SCAN's, whose gap is 2.08 eV with the supercell's settings. Unless it is said below, a deep level stays put while those edges move, so its depth changes by that edge's shift.", "The level (+1/−1) takes more than one electron at once, but there the charge 0 lies 0.01 eV higher, so near that a negative U isn't shown.", "At a charge of +1, one P atom nearby moves 1.4 Å away from the site, and then has 2 P at 2.21 Å and 1 Li at 2.51 Å, while 2 other P atoms move 0.8 Å. At a charge of −1, its 3 nearest P (at first 2.14 to 2.28 Å away) move by up to 0.3 Å outwards. At a charge of −2, with one unpaired electron and 60% of the atoms' spin on two P, one Li atom nearby moves 2.4 Å, into the empty site, and then has 3 P at 2.38 to 2.80 Å. At a charge of −3, one Li atom nearby moves 2.4 Å, into the empty site, and then has 3 P at 2.47 to 2.71 Å, and two P have formed a bond of 2.22 Å.", "At a charge of +3 it or the atoms near it can rearrange, but the best such structure that was found misses being stable by 0.31 eV where it comes nearest: one P atom nearby moves 1.6 Å away from the site, and then has 3 P at 2.20 to 2.34 Å and 1 Li at 2.60 Å, while one other P atom moves 1.0 Å, and 5 atoms have between them formed 3 P–P bonds of 2.20 to 2.37 Å.", "These energies put the crystal 3 meV per atom above its competing phases of other formulas, which is within the functional's error, so it is taken as level with them, which narrows the chemical potentials' range or fixes them.", "At a charge of 0 the defect can capture a hole from the valence-band top, which frees 1.28 eV. The atoms then move, by 2.2 amu^½ Å in mass-weighted distance, and give 0.33 eV to phonons, so the emission peaks at 0.94 eV. Of that relaxation, 0.11 eV is the correction for the cell's size, mostly for the ions' polarisation beyond it. The motion and its forces are only those within the cell. By the forces that set off that motion, the phonons' mean energy is 43 meV, and so the Huang–Rhys factor is 7.8. That makes the band 0.28 eV wide at half its height in the cold, and 0.34 eV at 300 K. The two states' parabolas cross 0.67 eV up, which is the classical barrier to capture without light. Any error in HSE06's gap passes into these energies. This capture is at the level (+1/0), 1.28 eV above the valence-band top and 1.26 eV below the conduction-band bottom. That isn't among the levels above, since the state at a charge of 0 misses being stable by 0.01 eV where it comes nearest. In that state, with one unpaired electron and 68% of the atoms' spin on two P, one P atom nearby moves 1.3 Å away from the site, and then has 2 P at 2.23 Å and 3 Li at 2.50 to 2.70 Å, while 2 other P atoms move 0.7 Å. Stiff modes rule the phonons' mean energy, so the Huang–Rhys factor is a lower bound. In our tests in GaN, this method's emission peaks were 0.15 to 0.9 eV too low.", "A separate search, for the crystal's doping limits, found this defect lower, with a formation energy at the valence-band top of 2.53 eV at a charge of −1, though perhaps on another site. So a stable charge or a level may be missing or wrong here.", "With the Fermi level less than 0.13 eV below the conduction-band bottom its energy is below zero, so it would form until it had pushed the Fermi level back.", "At a charge of +2, where it isn't stable, the last carriers may be the band's own, which only so small a cell holds near the defect. The size correction reaches 1.8 eV, so the energy at a charge of −3 is less sure. At a charge of −2 and −3 it has in effect become Li on P's site beside a vacancy of Li. No barrier to that change was calculated, so a plain vacancy may persist, with other levels. Only the nearest neighbours are listed, so longer bonds may be left out. HSE06 often makes so wide a gap too narrow, by a few tenths of an eV or, in the widest, by over 2 eV, so levels may lie further from one edge or both than is given, and one just inside the true gap may be missed. The edges' error also passes into the formation energies of charged states, and of those with a shallow or localised carrier."], "on_the_method": {"known_error": "This sort of defect wasn't checked systematically, but donors' levels deeper than 0.1 eV were 0.4 eV from measured ones on average, and anion vacancies' 0.6 eV; formation energies were 0.5 eV off for Schottky and Frenkel pairs, nearly all in halides, and a like calculation of neutral oxygen vacancies was 0.8 eV off."}}, "run_times": {"this_property": ["Our DFT code, r²SCAN single point (40 atoms, 3×3×3 k-mesh): 8 s on 16 vCPUs (AMD EPYC).", "Our DFT code, HSE06 single point with band energies (40 atoms, 3×3×3 k-mesh, bands at 3 k-points): 4.7 min on 32 vCPUs (AMD EPYC).", "Our DFT code, r²SCAN single point with band energies (40 atoms, 36 k-points, bands at 4 k-points): 13 s on 16 vCPUs (AMD EPYC).", "Our DFT code, r²SCAN DFPT Γ-point phonons, permittivity and Born charges with their ground state (40 atoms, 24 k-points, further k-points of its own for the field's response): 3.8 min on 16 vCPUs (AMD EPYC).", "pydefect, finite-size charge corrections, 39 runs: 2 to 3 s each on 4 vCPUs, summing to 94 s.", "Its runs, timed or not, include those on the perfect crystal, and any on an element, but not those behind its hull of competing phases."]}}